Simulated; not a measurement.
{"formula": "NaLaMo2O8", "space_group": "I-4", "property": "relaxed structure and formation energy", "method": {"name": "r²SCAN", "program": "dft", "known_error": "On oxides and halides in our tests, it missed measured formation enthalpies by 0.07 eV per atom and volumes by 1% on average. Its competing phases and elements may have used any of our builds. Put on one zero, their energies agreed within 0.13 meV per atom in nine of ten, but about one magnetic run in fifty ended in another state."}, "notes": ["A learned potential took the relaxation's first steps, and DFT finished it. No distortion of lower symmetry was looked for, except any that an order of spins or orbitals brings, so the crystal may be unstable against one.", "The hull is built from a list of measured and predicted phases of these elements, in the same method. Most of those were relaxed by a learned potential and then loosely by DFT, which in a few left the potential's cell as it was.", "In our tests the cohesive energies of 22 transition metals missed by 0.4 eV per atom on average, and a compound carries its elements' errors in proportion.", "A label such as Mo1 counts that element's sites, in the structure's order.", "The formation energy is relative to bcc Na, double hcp La, bcc Mo and O₂ molecules.", "Our list of phases has no other structure of this formula, so none was compared.", "In a wide-gap oxide of Ti, V, Nb, Ta, Mo or W, the gap in r²SCAN is typically 0 to 15% below the measured edge of absorption, by our tests."], "values": {"formation_energy_eV_per_atom": -2.632, "energy_above_hull_meV_per_atom": 0, "cohesive_energy_eV_per_atom": 5.88, "band_gap_eV": 3.94, "gap_is_direct": false, "least_direct_gap_eV": 3.99, "density_g_per_cm3": 4.83, "volume_Å3_per_atom": 13.81, "magnetic_order": "none", "dimensions_of_bonding": 3, "is_polar": false, "nearest_neighbours_Å": {"Mo–O": 1.77, "La–O": 2.49, "Na–O": 2.52}, "neighbours": {"Na": "8 O (4 at 2.52 and 4 at 2.58 Å) [NaO₈ triangular dodecahedron]", "La": "8 O (4 at 2.49 and 4 at 2.53 Å) [LaO₈ triangular dodecahedron]", "Mo1": "4 O at 1.77 Å [MoO₄ tetrahedron]", "Mo2": "4 O at 1.78 Å [MoO₄ tetrahedron, angles 107 to 115°]", "O1": "1 Mo at 1.77 Å, 1 La at 2.49 Å and 1 Na at 2.58 Å", "O2": "1 Mo at 1.78 Å, 1 Na at 2.52 Å and 1 La at 2.53 Å"}, "shortest_distances_of_other_pairs_Å": {"Na–Mo": 3.78, "La–Mo": 3.78, "Na–La": 3.94, "Mo–Mo": 3.94}, "lowest_mixture_of_other_formulas": [{"formula": "La2Mo3O12", "space_group": "C2/c", "share_of_atoms": 0.567, "formation_energy_eV_per_atom": -2.736, "structure_is_from": "the Materials Project"}, {"formula": "Na5LaMo4O16", "space_group": "I4_1/a", "share_of_atoms": 0.433, "formation_energy_eV_per_atom": -2.415, "structure_is_from": "the Materials Project"}], "energy_above_that_mixture_meV_per_atom": -35}, "measured": ["Measured on LaNa(MoO4)2 (scheelite, I41/a): density 4.79 g/cm³ (single crystal)."], "structure": {"cell": {"a": 5.343, "c": 11.607}, "sites": [["Na", "2a", 0, 0, 0], ["La", "2c", 0, 0.5, 0.25], ["Mo", "2b", 0, 0, 0.5], ["Mo", "2d", 0, 0.5, 0.75], ["O", "8g", 0.1421, 0.2351, 0.4142], ["O", "8g", 0.1464, 0.7392, 0.8321]], "relaxed_in": "r²SCAN", "before_relaxation": {"source": "a calculated one from the Alexandria database", "space_group": "I-4", "cell": {"a": 5.407, "c": 11.804}, "sites": [["Na", "2a", 0, 0, 0], ["La", "2c", 0, 0.5, 0.25], ["Mo", "2b", 0, 0, 0.5], ["Mo", "2d", 0, 0.5, 0.75], ["O", "8g", 0.1385, 0.2384, 0.4137], ["O", "8g", 0.1479, 0.7411, 0.8315]]}}, "notes_on_the_results": {"notes": ["Through its 8 O, Na shares edges with 4 La, and corners with 8 Mo. Through its 8 O, La shares edges with 4 Na, and corners with 8 Mo. Through its 4 O, each Mo shares corners with 4 Na and 4 La.", "The relaxed crystal is itself among the listed phases, one built by analogy with a form of NaNdMo₂O₈.", "No moments survive from a start with parallel spins.", "The band gap is indirect, from Γ to the zone-boundary point k = (0, 0, 1). The least direct gap lies at Γ. Here k is in the reciprocal axes of the conventional cell."]}, "run_times": {"relaxation_and_ground_state": ["The learned potential PET-MAD, first guess at the structure, which DFT may not use (12 atoms): 11 s on 4 vCPUs (Intel Xeon).", "r²SCAN single point, 2 runs (12 atoms): 9 s (245 k-points) and 12 s (75 k-points, spin-polarised) on 4 vCPUs.", "r²SCAN relaxation (12 atoms, 75 k-points, 5 steps): 13 s on 4 vCPUs (Intel Xeon).", "r²SCAN single point with band energies, 2 runs (12 atoms, 75 k-points): 13 s (bands at 12 k-points) and 22 s (bands at 81 k-points) on 4 vCPUs (AMD EPYC).", "Together these used 5.3 vCPU-minutes."]}}